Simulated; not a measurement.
{"series": "the passivants of one N vacancy (at N161, a vacancy of N) in a stack of Al₀.₂₅Ga₀.₇₅N on GaN(0001), by the passivant", "what_changes": "the passivant", "about": "These values are gathered from the members' own records, and the series may have further members that aren't given here. A pair of members is compared in the methods that have both. The methods disagree on it if two put it in opposite orders, each by more than any stated margin, and it's otherwise too close to tell if one is within that margin. Signs are counted likewise. A percentage is null where the mean size is within the margin. Agreement between methods doesn't show that they're right.", "quantities": [{"quantity": "the binding energy against the free atoms or radicals, in eV, with the Fermi level at mid-gap in GaN", "methods_and_checks": ["Plane-wave PAW DFT, with waves that fade out about a cutoff of 510 eV and end at 561, the one k-point (¼, ¼, ¼) and 0.01 eV of Gaussian smearing. The meta-GGA r²SCAN and the screened hybrid HSE06 each relaxed all the atoms, at a fixed lattice. The learned potential PET-MAD proposed the forms. Each defect is in its lowest held charge, and a group such as OH is whole unless a note says otherwise. A layer's band edges are calculated apart, in the same functional on a k-mesh, and lined up by the potential at its inner atoms. They are the bulk material's, and lack a thin layer's confinement, though a monolayer's are those of the lone sheet. A crystal's have r²SCAN's shift from spin–orbit coupling, which nothing else has, and a glass's lie in the tails of its bands. Against 10 measured activation energies of H₂'s reaction with dangling bonds and of the H's loss, with zero-point terms, HSE06 was 0.35 eV off on average (16% of their size). That missed our marks, but beat predicting no change between like cases. The others' mean misses were: HISS 0.36 eV (17%), r²SCAN 0.39 eV (18%). At the Si and Ge of a channel, its barriers counted from H₂ in the gas were on average 0.33 eV too low (21%), and its energies to free an H atom 0.48 eV too high (18%). Some of the measured barriers count from H₂ dissolved in the oxide, which could move that first error by 0.1 eV (6%) either way. Those are all in Si, SiGe, SiC or SiO₂, and no other material's, passivant's or step's energy was checked. r²SCAN's anharmonic X–H stretches were on average 2.6% from 12 measured ones, some of them on free surfaces. That failed our check, as it did no better between like cases than predicting no change. Against 10 measured levels of dangling bonds at Si and SiC under SiO₂, HSE06 was 0.58 eV off on average (28% of the gap). That failed our check, as it did no better between like cases than predicting no change. On Si its +1/0 levels were on average 0.31 eV too low (28%), and its 0/−1 levels 0.13 eV too high (12%). On SiC those of a C adatom over a second-layer C, which may not be the measured centre, were 2.01 eV too high (62%). Against 46 measured levels of main-group defects in bulk crystals, placed in the middle of such stacks' channels, HSE06 gave a value for 43, and was 0.13 eV off on average (7% of the gap). That missed our marks, but beat predicting no change between like cases. Against 24 measured levels of transition metals placed likewise, HSE06 was 0.18 eV off on average (13% of the gap). That passed our check. Against 7 measured valence offsets of heterojunctions, HSE06 was 0.12 eV off on average (23% of their size). That missed our marks, but beat predicting no change between like cases. HSE06's isotropic hyperfine couplings were a median of 22% from 9 measured ones. That missed our marks, but beat predicting no change between like cases."], "members": [{"member": "2 F", "note": "At mid-gap HSE06 has the charge +1 when bare, and +1 with the passivant.", "HSE06": 7.97, "HISS": 8.53, "r²SCAN": 8.56}, {"member": "2 H", "note": "At mid-gap HSE06 has the charge +1 when bare, and +1 with the passivant.", "HSE06": 4.06, "HISS": 4.31, "r²SCAN": 4.32}, {"member": "F", "note": "At mid-gap HSE06 has the charge +1 when bare, and +2 with the passivant.", "HSE06": 5.01, "HISS": 5.33, "r²SCAN": 5.17}, {"member": "H", "note": "At mid-gap HSE06 has the charge +1 when bare, and +2 with the passivant. In HSE06's charge +4 the passivant has left the vacancy's neighbours, and bonds only to N141. That charge's energies and levels are those of the open vacancy with the passivant beside it. In HSE06's charge +3 the passivant has left the vacancy's neighbours, and bonds only to N141. That charge's energies and levels are those of the open vacancy with the passivant beside it. In HSE06's charge +2 the passivant is beyond a covalent bond's length from every atom of the stack.", "HSE06": 2.13, "HISS": 2.28, "r²SCAN": 2.08}, {"member": "O", "note": "At mid-gap HSE06 has the charge +1 when bare, and +1 with the passivant.", "HSE06": 7.85, "HISS": 8.14, "r²SCAN": 8.19}], "agreement": {"margin": 0.05, "all methods": {"on_each_member's_sign": {"agree": 5, "disagree": 0}, "on_each_pair's_order": {"agree": 10, "disagree": 0}}, "HISS against HSE06": {"on_each_member's_sign": {"agree": 5, "disagree": 0}, "on_each_pair's_order": {"agree": 10, "disagree": 0}, "mean_difference": 0.314, "mean_absolute_difference_as_percent_of_the_mean_size": 5.8, "mean_absolute_difference_in_changes_between_members_as_percent_of_their_mean_size": 5.8}, "r²SCAN against HSE06": {"on_each_member's_sign": {"agree": 5, "disagree": 0}, "on_each_pair's_order": {"agree": 10, "disagree": 0}, "mean_difference": 0.26, "mean_absolute_difference_as_percent_of_the_mean_size": 5.2, "mean_absolute_difference_in_changes_between_members_as_percent_of_their_mean_size": 9.4}}}, {"quantity": "the energy that passivation takes up, in eV, with atoms exchanged with their elements and the Fermi level at mid-gap in GaN", "methods_and_checks": ["Plane-wave PAW DFT, with waves that fade out about a cutoff of 510 eV and end at 561, the one k-point (¼, ¼, ¼) and 0.01 eV of Gaussian smearing. The meta-GGA r²SCAN and the screened hybrid HSE06 each relaxed all the atoms, at a fixed lattice. The learned potential PET-MAD proposed the forms. Each defect is in its lowest held charge, and a group such as OH is whole unless a note says otherwise. A layer's band edges are calculated apart, in the same functional on a k-mesh, and lined up by the potential at its inner atoms. They are the bulk material's, and lack a thin layer's confinement, though a monolayer's are those of the lone sheet. A crystal's have r²SCAN's shift from spin–orbit coupling, which nothing else has, and a glass's lie in the tails of its bands. Against 10 measured activation energies of H₂'s reaction with dangling bonds and of the H's loss, with zero-point terms, HSE06 was 0.35 eV off on average (16% of their size). That missed our marks, but beat predicting no change between like cases. The others' mean misses were: HISS 0.36 eV (17%), r²SCAN 0.39 eV (18%). At the Si and Ge of a channel, its barriers counted from H₂ in the gas were on average 0.33 eV too low (21%), and its energies to free an H atom 0.48 eV too high (18%). Some of the measured barriers count from H₂ dissolved in the oxide, which could move that first error by 0.1 eV (6%) either way. Those are all in Si, SiGe, SiC or SiO₂, and no other material's, passivant's or step's energy was checked. r²SCAN's anharmonic X–H stretches were on average 2.6% from 12 measured ones, some of them on free surfaces. That failed our check, as it did no better between like cases than predicting no change. Against 10 measured levels of dangling bonds at Si and SiC under SiO₂, HSE06 was 0.58 eV off on average (28% of the gap). That failed our check, as it did no better between like cases than predicting no change. On Si its +1/0 levels were on average 0.31 eV too low (28%), and its 0/−1 levels 0.13 eV too high (12%). On SiC those of a C adatom over a second-layer C, which may not be the measured centre, were 2.01 eV too high (62%). Against 46 measured levels of main-group defects in bulk crystals, placed in the middle of such stacks' channels, HSE06 gave a value for 43, and was 0.13 eV off on average (7% of the gap). That missed our marks, but beat predicting no change between like cases. Against 24 measured levels of transition metals placed likewise, HSE06 was 0.18 eV off on average (13% of the gap). That passed our check. Against 7 measured valence offsets of heterojunctions, HSE06 was 0.12 eV off on average (23% of their size). That missed our marks, but beat predicting no change between like cases. HSE06's isotropic hyperfine couplings were a median of 22% from 9 measured ones. That missed our marks, but beat predicting no change between like cases."], "members": [{"member": "2 F", "note": "At mid-gap HSE06 has the charge +1 when bare, and +1 with the passivant.", "HSE06": -6.41, "HISS": -7.23, "r²SCAN": -6.85}, {"member": "2 H", "note": "At mid-gap HSE06 has the charge +1 when bare, and +1 with the passivant.", "HSE06": 0.47, "HISS": 0.21, "r²SCAN": 0.35}, {"member": "F", "note": "At mid-gap HSE06 has the charge +1 when bare, and +2 with the passivant.", "HSE06": -4.24, "HISS": -4.68, "r²SCAN": -4.31}, {"member": "H", "note": "At mid-gap HSE06 has the charge +1 when bare, and +2 with the passivant. In HSE06's charge +4 the passivant has left the vacancy's neighbours, and bonds only to N141. That charge's energies and levels are those of the open vacancy with the passivant beside it. In HSE06's charge +3 the passivant has left the vacancy's neighbours, and bonds only to N141. That charge's energies and levels are those of the open vacancy with the passivant beside it. In HSE06's charge +2 the passivant is beyond a covalent bond's length from every atom of the stack.", "HSE06": 0.14, "HISS": -0.01, "r²SCAN": 0.26}, {"member": "O", "note": "At mid-gap HSE06 has the charge +1 when bare, and +1 with the passivant.", "HSE06": -5.14, "HISS": -5.61, "r²SCAN": -5.36}], "agreement": {"margin": 0.05, "all methods": {"on_each_member's_sign": {"agree": 4, "disagree": 0, "too_close_to_tell": 1}, "on_each_pair's_order": {"agree": 10, "disagree": 0}}, "HISS against HSE06": {"on_each_member's_sign": {"agree": 4, "disagree": 0, "too_close_to_tell": 1}, "on_each_pair's_order": {"agree": 10, "disagree": 0}, "mean_difference": -0.428, "mean_absolute_difference_as_percent_of_the_mean_size": 13.0, "mean_absolute_difference_in_changes_between_members_as_percent_of_their_mean_size": 8.1}, "r²SCAN against HSE06": {"on_each_member's_sign": {"agree": 5, "disagree": 0}, "on_each_pair's_order": {"agree": 10, "disagree": 0}, "mean_difference": -0.146, "mean_absolute_difference_as_percent_of_the_mean_size": 5.9, "mean_absolute_difference_in_changes_between_members_as_percent_of_their_mean_size": 6.7}}}, {"quantity": "the level +3/+2 with the passivant, in eV over the valence edge of GaN", "methods_and_checks": ["Plane-wave PAW DFT, with waves that fade out about a cutoff of 510 eV and end at 561, the one k-point (¼, ¼, ¼) and 0.01 eV of Gaussian smearing. The meta-GGA r²SCAN and the screened hybrid HSE06 each relaxed all the atoms, at a fixed lattice. The learned potential PET-MAD proposed the forms. Each defect is in its lowest held charge, and a group such as OH is whole unless a note says otherwise. A layer's band edges are calculated apart, in the same functional on a k-mesh, and lined up by the potential at its inner atoms. They are the bulk material's, and lack a thin layer's confinement, though a monolayer's are those of the lone sheet. A crystal's have r²SCAN's shift from spin–orbit coupling, which nothing else has, and a glass's lie in the tails of its bands. Against 10 measured activation energies of H₂'s reaction with dangling bonds and of the H's loss, with zero-point terms, HSE06 was 0.35 eV off on average (16% of their size). That missed our marks, but beat predicting no change between like cases. The others' mean misses were: HISS 0.36 eV (17%), r²SCAN 0.39 eV (18%). At the Si and Ge of a channel, its barriers counted from H₂ in the gas were on average 0.33 eV too low (21%), and its energies to free an H atom 0.48 eV too high (18%). Some of the measured barriers count from H₂ dissolved in the oxide, which could move that first error by 0.1 eV (6%) either way. Those are all in Si, SiGe, SiC or SiO₂, and no other material's, passivant's or step's energy was checked. r²SCAN's anharmonic X–H stretches were on average 2.6% from 12 measured ones, some of them on free surfaces. That failed our check, as it did no better between like cases than predicting no change. Against 10 measured levels of dangling bonds at Si and SiC under SiO₂, HSE06 was 0.58 eV off on average (28% of the gap). That failed our check, as it did no better between like cases than predicting no change. On Si its +1/0 levels were on average 0.31 eV too low (28%), and its 0/−1 levels 0.13 eV too high (12%). On SiC those of a C adatom over a second-layer C, which may not be the measured centre, were 2.01 eV too high (62%). Against 46 measured levels of main-group defects in bulk crystals, placed in the middle of such stacks' channels, HSE06 gave a value for 43, and was 0.13 eV off on average (7% of the gap). That missed our marks, but beat predicting no change between like cases. Against 24 measured levels of transition metals placed likewise, HSE06 was 0.18 eV off on average (13% of the gap). That passed our check. Against 7 measured valence offsets of heterojunctions, HSE06 was 0.12 eV off on average (23% of their size). That missed our marks, but beat predicting no change between like cases. HSE06's isotropic hyperfine couplings were a median of 22% from 9 measured ones. That missed our marks, but beat predicting no change between like cases."], "members": [{"member": "2 H", "note": "In HSE06 these two charges are never the lowest together.", "HSE06": 2.3, "HISS": 2.75, "TASK": 1.93, "r²SCAN": 1.64}, {"member": "H", "note": "In HSE06 these two charges are never the lowest together. In HSE06's charge +4 the passivant has left the vacancy's neighbours, and bonds only to N141. That charge's energies and levels are those of the open vacancy with the passivant beside it. In HSE06's charge +3 the passivant has left the vacancy's neighbours, and bonds only to N141. That charge's energies and levels are those of the open vacancy with the passivant beside it. In HSE06's charge +2 the passivant is beyond a covalent bond's length from every atom of the stack.", "HSE06": -1.04, "HISS": -0.74, "TASK": -1.83}], "agreement": {"margin": 0.05, "HISS against HSE06": {"on_each_member's_sign": {"agree": 2, "disagree": 0}, "on_each_pair's_order": {"agree": 1, "disagree": 0}, "mean_difference": 0.375, "mean_absolute_difference_as_percent_of_the_mean_size": 22.5, "mean_absolute_difference_in_changes_between_members_as_percent_of_their_mean_size": 4.5}, "TASK against HSE06": {"on_each_member's_sign": {"agree": 2, "disagree": 0}, "on_each_pair's_order": {"agree": 1, "disagree": 0}, "mean_difference": -0.58, "mean_absolute_difference_as_percent_of_the_mean_size": 34.7, "mean_absolute_difference_in_changes_between_members_as_percent_of_their_mean_size": 12.6}}}, {"quantity": "the level +2/+1 with the passivant, in eV over the valence edge of GaN", "methods_and_checks": ["Plane-wave PAW DFT, with waves that fade out about a cutoff of 510 eV and end at 561, the one k-point (¼, ¼, ¼) and 0.01 eV of Gaussian smearing. The meta-GGA r²SCAN and the screened hybrid HSE06 each relaxed all the atoms, at a fixed lattice. The learned potential PET-MAD proposed the forms. Each defect is in its lowest held charge, and a group such as OH is whole unless a note says otherwise. A layer's band edges are calculated apart, in the same functional on a k-mesh, and lined up by the potential at its inner atoms. They are the bulk material's, and lack a thin layer's confinement, though a monolayer's are those of the lone sheet. A crystal's have r²SCAN's shift from spin–orbit coupling, which nothing else has, and a glass's lie in the tails of its bands. Against 10 measured activation energies of H₂'s reaction with dangling bonds and of the H's loss, with zero-point terms, HSE06 was 0.35 eV off on average (16% of their size). That missed our marks, but beat predicting no change between like cases. The others' mean misses were: HISS 0.36 eV (17%), r²SCAN 0.39 eV (18%). At the Si and Ge of a channel, its barriers counted from H₂ in the gas were on average 0.33 eV too low (21%), and its energies to free an H atom 0.48 eV too high (18%). Some of the measured barriers count from H₂ dissolved in the oxide, which could move that first error by 0.1 eV (6%) either way. Those are all in Si, SiGe, SiC or SiO₂, and no other material's, passivant's or step's energy was checked. r²SCAN's anharmonic X–H stretches were on average 2.6% from 12 measured ones, some of them on free surfaces. That failed our check, as it did no better between like cases than predicting no change. Against 10 measured levels of dangling bonds at Si and SiC under SiO₂, HSE06 was 0.58 eV off on average (28% of the gap). That failed our check, as it did no better between like cases than predicting no change. On Si its +1/0 levels were on average 0.31 eV too low (28%), and its 0/−1 levels 0.13 eV too high (12%). On SiC those of a C adatom over a second-layer C, which may not be the measured centre, were 2.01 eV too high (62%). Against 46 measured levels of main-group defects in bulk crystals, placed in the middle of such stacks' channels, HSE06 gave a value for 43, and was 0.13 eV off on average (7% of the gap). That missed our marks, but beat predicting no change between like cases. Against 24 measured levels of transition metals placed likewise, HSE06 was 0.18 eV off on average (13% of the gap). That passed our check. Against 7 measured valence offsets of heterojunctions, HSE06 was 0.12 eV off on average (23% of their size). That missed our marks, but beat predicting no change between like cases. HSE06's isotropic hyperfine couplings were a median of 22% from 9 measured ones. That missed our marks, but beat predicting no change between like cases."], "members": [{"member": "2 H", "note": "In HSE06 these two charges are never the lowest together.", "HSE06": -0.28, "HISS": 0.01, "TASK": -0.98, "r²SCAN": -0.89}, {"member": "F", "note": "In HSE06 these two charges are never the lowest together.", "HSE06": 2.96, "HISS": 3.44, "TASK": 2.79, "r²SCAN": 2.35}, {"member": "H", "note": "In HSE06 these two charges are never the lowest together. In HSE06's charge +4 the passivant has left the vacancy's neighbours, and bonds only to N141. That charge's energies and levels are those of the open vacancy with the passivant beside it. In HSE06's charge +3 the passivant has left the vacancy's neighbours, and bonds only to N141. That charge's energies and levels are those of the open vacancy with the passivant beside it. In HSE06's charge +2 the passivant is beyond a covalent bond's length from every atom of the stack.", "HSE06": 2.57, "HISS": 3.05, "TASK": 2.19, "r²SCAN": 1.92}], "agreement": {"margin": 0.05, "HISS against HSE06": {"on_each_member's_sign": {"agree": 2, "disagree": 0, "too_close_to_tell": 1}, "on_each_pair's_order": {"agree": 3, "disagree": 0}, "mean_difference": 0.417, "mean_absolute_difference_as_percent_of_the_mean_size": 21.5, "mean_absolute_difference_in_changes_between_members_as_percent_of_their_mean_size": 5.9}, "TASK against HSE06": {"on_each_member's_sign": {"agree": 3, "disagree": 0}, "on_each_pair's_order": {"agree": 3, "disagree": 0}, "mean_difference": -0.417, "mean_absolute_difference_as_percent_of_the_mean_size": 21.5, "mean_absolute_difference_in_changes_between_members_as_percent_of_their_mean_size": 16.4}, "r²SCAN against HSE06": {"on_each_member's_sign": {"agree": 3, "disagree": 0}, "on_each_pair's_order": {"agree": 3, "disagree": 0}, "mean_difference": -0.623, "mean_absolute_difference_as_percent_of_the_mean_size": 32.2, "mean_absolute_difference_in_changes_between_members_as_percent_of_their_mean_size": 1.2}}}, {"quantity": "the level +1/0 with the passivant, in eV over the valence edge of GaN", "methods_and_checks": ["Plane-wave PAW DFT, with waves that fade out about a cutoff of 510 eV and end at 561, the one k-point (¼, ¼, ¼) and 0.01 eV of Gaussian smearing. The meta-GGA r²SCAN and the screened hybrid HSE06 each relaxed all the atoms, at a fixed lattice. The learned potential PET-MAD proposed the forms. Each defect is in its lowest held charge, and a group such as OH is whole unless a note says otherwise. A layer's band edges are calculated apart, in the same functional on a k-mesh, and lined up by the potential at its inner atoms. They are the bulk material's, and lack a thin layer's confinement, though a monolayer's are those of the lone sheet. A crystal's have r²SCAN's shift from spin–orbit coupling, which nothing else has, and a glass's lie in the tails of its bands. Against 10 measured activation energies of H₂'s reaction with dangling bonds and of the H's loss, with zero-point terms, HSE06 was 0.35 eV off on average (16% of their size). That missed our marks, but beat predicting no change between like cases. The others' mean misses were: HISS 0.36 eV (17%), r²SCAN 0.39 eV (18%). At the Si and Ge of a channel, its barriers counted from H₂ in the gas were on average 0.33 eV too low (21%), and its energies to free an H atom 0.48 eV too high (18%). Some of the measured barriers count from H₂ dissolved in the oxide, which could move that first error by 0.1 eV (6%) either way. Those are all in Si, SiGe, SiC or SiO₂, and no other material's, passivant's or step's energy was checked. r²SCAN's anharmonic X–H stretches were on average 2.6% from 12 measured ones, some of them on free surfaces. That failed our check, as it did no better between like cases than predicting no change. Against 10 measured levels of dangling bonds at Si and SiC under SiO₂, HSE06 was 0.58 eV off on average (28% of the gap). That failed our check, as it did no better between like cases than predicting no change. On Si its +1/0 levels were on average 0.31 eV too low (28%), and its 0/−1 levels 0.13 eV too high (12%). On SiC those of a C adatom over a second-layer C, which may not be the measured centre, were 2.01 eV too high (62%). Against 46 measured levels of main-group defects in bulk crystals, placed in the middle of such stacks' channels, HSE06 gave a value for 43, and was 0.13 eV off on average (7% of the gap). That missed our marks, but beat predicting no change between like cases. Against 24 measured levels of transition metals placed likewise, HSE06 was 0.18 eV off on average (13% of the gap). That passed our check. Against 7 measured valence offsets of heterojunctions, HSE06 was 0.12 eV off on average (23% of their size). That missed our marks, but beat predicting no change between like cases. HSE06's isotropic hyperfine couplings were a median of 22% from 9 measured ones. That missed our marks, but beat predicting no change between like cases."], "members": [{"member": "2 H", "note": "In HSE06 these two charges are never the lowest together.", "HSE06": 3.4, "HISS": 3.93, "TASK": 3.12, "r²SCAN": 2.77}, {"member": "F", "note": "In HSE06 these two charges are never the lowest together.", "HSE06": 2.52, "HISS": 3.01, "TASK": 2.23, "r²SCAN": 1.97}, {"member": "H", "note": "In HSE06 these two charges are never the lowest together. In HSE06's charge +4 the passivant has left the vacancy's neighbours, and bonds only to N141. That charge's energies and levels are those of the open vacancy with the passivant beside it. In HSE06's charge +3 the passivant has left the vacancy's neighbours, and bonds only to N141. That charge's energies and levels are those of the open vacancy with the passivant beside it. In HSE06's charge +2 the passivant is beyond a covalent bond's length from every atom of the stack.", "HSE06": 2.13, "HISS": 2.6, "TASK": 1.68, "r²SCAN": 1.57}], "agreement": {"margin": 0.05, "HISS against HSE06": {"on_each_member's_sign": {"agree": 3, "disagree": 0}, "on_each_pair's_order": {"agree": 3, "disagree": 0}, "mean_difference": 0.497, "mean_absolute_difference_as_percent_of_the_mean_size": 18.5, "mean_absolute_difference_in_changes_between_members_as_percent_of_their_mean_size": 4.7}, "TASK against HSE06": {"on_each_member's_sign": {"agree": 3, "disagree": 0}, "on_each_pair's_order": {"agree": 3, "disagree": 0}, "mean_difference": -0.34, "mean_absolute_difference_as_percent_of_the_mean_size": 12.7, "mean_absolute_difference_in_changes_between_members_as_percent_of_their_mean_size": 13.4}, "r²SCAN against HSE06": {"on_each_member's_sign": {"agree": 3, "disagree": 0}, "on_each_pair's_order": {"agree": 3, "disagree": 0}, "mean_difference": -0.58, "mean_absolute_difference_as_percent_of_the_mean_size": 21.6, "mean_absolute_difference_in_changes_between_members_as_percent_of_their_mean_size": 6.3}}}, {"quantity": "the level +2/0 with the passivant, in eV over the valence edge of GaN", "methods_and_checks": ["Plane-wave PAW DFT, with waves that fade out about a cutoff of 510 eV and end at 561, the one k-point (¼, ¼, ¼) and 0.01 eV of Gaussian smearing. The meta-GGA r²SCAN and the screened hybrid HSE06 each relaxed all the atoms, at a fixed lattice. The learned potential PET-MAD proposed the forms. Each defect is in its lowest held charge, and a group such as OH is whole unless a note says otherwise. A layer's band edges are calculated apart, in the same functional on a k-mesh, and lined up by the potential at its inner atoms. They are the bulk material's, and lack a thin layer's confinement, though a monolayer's are those of the lone sheet. A crystal's have r²SCAN's shift from spin–orbit coupling, which nothing else has, and a glass's lie in the tails of its bands. Against 10 measured activation energies of H₂'s reaction with dangling bonds and of the H's loss, with zero-point terms, HSE06 was 0.35 eV off on average (16% of their size). That missed our marks, but beat predicting no change between like cases. The others' mean misses were: HISS 0.36 eV (17%), r²SCAN 0.39 eV (18%). At the Si and Ge of a channel, its barriers counted from H₂ in the gas were on average 0.33 eV too low (21%), and its energies to free an H atom 0.48 eV too high (18%). Some of the measured barriers count from H₂ dissolved in the oxide, which could move that first error by 0.1 eV (6%) either way. Those are all in Si, SiGe, SiC or SiO₂, and no other material's, passivant's or step's energy was checked. r²SCAN's anharmonic X–H stretches were on average 2.6% from 12 measured ones, some of them on free surfaces. That failed our check, as it did no better between like cases than predicting no change. Against 10 measured levels of dangling bonds at Si and SiC under SiO₂, HSE06 was 0.58 eV off on average (28% of the gap). That failed our check, as it did no better between like cases than predicting no change. On Si its +1/0 levels were on average 0.31 eV too low (28%), and its 0/−1 levels 0.13 eV too high (12%). On SiC those of a C adatom over a second-layer C, which may not be the measured centre, were 2.01 eV too high (62%). Against 46 measured levels of main-group defects in bulk crystals, placed in the middle of such stacks' channels, HSE06 gave a value for 43, and was 0.13 eV off on average (7% of the gap). That missed our marks, but beat predicting no change between like cases. Against 24 measured levels of transition metals placed likewise, HSE06 was 0.18 eV off on average (13% of the gap). That passed our check. Against 7 measured valence offsets of heterojunctions, HSE06 was 0.12 eV off on average (23% of their size). That missed our marks, but beat predicting no change between like cases. HSE06's isotropic hyperfine couplings were a median of 22% from 9 measured ones. That missed our marks, but beat predicting no change between like cases."], "members": [{"member": "F", "HSE06": 2.74, "HISS": 3.22, "TASK": 2.51, "r²SCAN": 2.16}, {"member": "H", "note": "In HSE06's charge +4 the passivant has left the vacancy's neighbours, and bonds only to N141. That charge's energies and levels are those of the open vacancy with the passivant beside it. In HSE06's charge +3 the passivant has left the vacancy's neighbours, and bonds only to N141. That charge's energies and levels are those of the open vacancy with the passivant beside it. In HSE06's charge +2 the passivant is beyond a covalent bond's length from every atom of the stack.", "HSE06": 2.35, "HISS": 2.82, "TASK": 1.93, "r²SCAN": 1.75}], "agreement": {"margin": 0.05, "HISS against HSE06": {"on_each_member's_sign": {"agree": 2, "disagree": 0}, "on_each_pair's_order": {"agree": 1, "disagree": 0}, "mean_difference": 0.475, "mean_absolute_difference_as_percent_of_the_mean_size": 18.7, "mean_absolute_difference_in_changes_between_members_as_percent_of_their_mean_size": 2.6}, "TASK against HSE06": {"on_each_member's_sign": {"agree": 2, "disagree": 0}, "on_each_pair's_order": {"agree": 1, "disagree": 0}, "mean_difference": -0.325, "mean_absolute_difference_as_percent_of_the_mean_size": 12.8, "mean_absolute_difference_in_changes_between_members_as_percent_of_their_mean_size": 48.7}, "r²SCAN against HSE06": {"on_each_member's_sign": {"agree": 2, "disagree": 0}, "on_each_pair's_order": {"agree": 1, "disagree": 0}, "mean_difference": -0.59, "mean_absolute_difference_as_percent_of_the_mean_size": 23.2, "mean_absolute_difference_in_changes_between_members_as_percent_of_their_mean_size": 5.1}}}]}